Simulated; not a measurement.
{"formula": "Cs2KTe3", "space_group": "Cmcm", "property": "optical response and colour of a metal", "method": {"name": "r²SCAN+rVV10", "program": "dft", "known_error": "In our tests on 21 metals, its reflectance near 633 nm missed the measured one by 4 percentage points in the median, but by 19 to 28 in copper, TiN and AuAl₂, and in an earlier test by 38 in VN."}, "notes": ["The spectrum is that of independent particles, without local fields or spin–orbit coupling. The free electrons' damping isn't calculated, but taken as 0.1 eV. The transitions between bands are smeared by 0.1 eV, and their lifetimes, which would smooth peaks and dips, are left out.", "The lowest plasmon is taken as the first energy at which ε₁ rises through zero with an ε₂ under 2, or under 5 if that zero is sharp. The strongest peak of energy loss can lie far higher."], "caution": "Some of these results are doubtful; see the notes after them.", "structure": {"cell": {"a": 17.331, "b": 10.816, "c": 6.07}, "sites": [["Cs", "8g", 0.1668, 0.1728, 0.25], ["K", "4c", 0, 0.6338, 0.25], ["Te", "4c", 0, 0.957, 0.25], ["Te", "8e", 0.3393, 0, 0]], "relaxed_in": "r²SCAN+rVV10", "starting_structure": "a calculated one from the Alexandria database"}, "values": {"unscreened_plasma_energy_of_free_electrons_eV": 3.3, "least_unscreened_plasma_energy_over_polarisations_eV": 0.1, "polarisation_of_plasmon_and_onset": "along c", "lowest_plasmon_eV": 2.37, "interband_onset_eV": null, "width_of_clear_window_above_plasmon_eV": 0.03, "reflectance_percent": {"450 nm": 15, "550 nm": 33, "633 nm": 38, "650 nm": 39}, "permittivity_at_633_nm": {"ε1": 1.2, "ε2": 0.26}, "dip_in_reflectance": {"wavelength_nm": 510, "reflectance_percent": 12}, "interband_ε2": {"0.5 eV": 0.47, "0.75 eV": 0.08, "1 eV": 0.03, "1.25 eV": 0.05, "1.5 eV": 0.1, "2 eV": 0.13, "3 eV": 5.4, "5 eV": 5.9}, "colour_CIELAB": {"L*": 61, "a*": 12, "b*": 23, "C*": 26}, "sunlight_absorbed_by_an_opaque_piece_percent": 66, "daylight_through_a_10_nm_film_percent": 86, "width_of_hyperbolic_range_eV": 2.02, "absorption_of_a_small_sphere_in_water_um2_per_um3": {"400 to 700 nm": 17, "700 to 1350 nm": 0.72}, "mean_interband_ε2_from_800_to_2500_nm": 0.09}, "ground_state": {"method": "r²SCAN+rVV10", "program": "dft", "energy_above_hull_meV_per_atom": 79, "magnetic_order": "none"}, "notes_on_the_results": {"notes": ["A reflectance is a flat surface's at normal incidence, and the colour is that of its mirror reflection in daylight. They and ε are means over polarisations. The film is free-standing, and the sunlight is AM1.5G. The sphere is far smaller than the wavelength, and a value for a range is a mean over photon energy. The dip is the lowest clear local minimum from 390 to 750 nm, and its place is only rough.", "The crystal is so anisotropic that the film is calculated from the whole tensor of ε, and not from its mean. The film's value is the daylight that passes through flat grains which are much wider than the wavelength, averaged over all their orientations, for unpolarised light that falls face on. A single crystal 10 nm thick would pass 72 to 96%, depending on its orientation. A film whose grains are far smaller than its thickness would pass 82%, by Bruggeman's effective medium. We haven't tested either model of the grains against a measured film, and grains of a size between them can give a value outside both.", "The free electrons' plasma energy is 3.30 eV (0.1 along a, 0.2 along b and 5.7 along c). The plasmon is given for light polarised along c, where the crystal conducts best. With the transitions between bands, the lowest plasmon lies at 2.37 eV, where that polarisation's ε₁ rises through zero and ε₂, with the free electrons' part, is 0.93. By axis, the lowest plasmons are: none under 8 eV along a, none under 8 eV along b and 2.37 eV along c.", "Up to 8 eV, the mean ε₂ of the transitions between bands has local peaks of 5.4 at 3.0 eV and 6.3 at 5.2 eV. For light polarised along c, the ε₂ of the transitions between bands is already over 1 at 0.3 eV, the lowest energy that is looked at, so no onset is given. But it falls under 1 higher up. Counting only energies below 5 eV, it stays there longest from 0.54 eV, and that stretch ends at 2.41 eV. It stays under 1 from the plasmon up to 2.41 eV, which is a clear window of 0.03 eV, less than the transitions are smeared by.", "At 633 nm, by axis, ε is 4.3 + 0.04i along a, 4.4 + 0.08i along b and −5.1 + 0.65i along c. Depending on the polarisation, it reflects 12% along a, 12% along b and 91% along c, a contrast of 79 points.", "Between 0.5 and 5 eV, a small sphere of it in water absorbs with its most prominent peak at 2.09 eV, where its cross-section for each volume is 111 μm² per μm³ and ε is −3.5 + 0.67i for the polarisation that absorbs most. The sphere's plasmon needs ε₁ near −3.5 and a small ε₂.", "From 0.3 eV, the lowest energy that is looked at, to 2.32 eV the crystal is hyperbolic: ε₁ is negative for one polarisation and positive for another, and in both larger in size than ε₂. The loss matters least at 1.25 eV, where ε is 4.0 + 0.01i along a, 4.1 + 0.01i along b and −21 + 1.8i along c. Its upper end is set by the negative ε₁, and just beyond it ε is −0.60 + 0.66i along c. The next widest such range is from 3.11 to 3.76 eV.", "Its free electrons move almost only along one direction. Such a metal often opens a gap by a Peierls distortion, which needs a larger cell or less symmetry than the relaxation allows."]}, "run_times": {"this_property": ["r²SCAN+rVV10 single point with independent-particle optics (12 atoms, 120 k-points, 60-point k-mesh for the optics, 222 bands, k·p interpolation between the k-points): 2.1 min on 16 vCPUs (Intel Xeon)."]}}